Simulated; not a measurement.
{"formula": "MnPa2Se6", "space_group": "P2_1/c", "property": "electric field gradients and quadrupole couplings", "method": {"name": "r²SCAN", "program": "dft", "known_error": "In our tests on 74 crystals, none a known magnet or with a U, 83 quadrupole couplings lay typically 10% from the measured ones, but small ones can be far off, and in four salts with nearly degenerate d orbitals Fe's Mössbauer splittings were mostly 1.6 to 3 times too large."}, "notes": ["The gradients are for atoms at rest. Vzz is the tensor's principal value of largest size. A coupling is the size of eQVzz/h, for the isotope's tabulated quadrupole moment Q (Stone, IAEA, INDC(NDS)-0833, 2021). A site's number counts its element's sites in the structure's order.", "Spin–orbit coupling is left out, which can move the gradients at and beside Pa. In our tests it moved some heavy elements' by next to nothing, and Bi's in Bi₂Se₃ by over half.", "The gradients are those of the magnetic state, whose order, uneven filling of the orbitals or slight distortion can give a site a gradient or an asymmetry that the structure's symmetry forbids. Where it makes a site's atoms differ, the largest is given. An NQR line leaves out the hyperfine field of that order, which would split it.", "The remaining notes are on the crystal's structure and ground state.", "Few compounds of Pa have been made, so a missing competing phase is likelier than usual.", "A partly filled 5f shell has several states in r²SCAN, and a calculation can end in one that is up to 0.1 eV per atom above the lowest, with another gap and another ranking of the magnetic orders.", "r²SCAN puts the filled 5f levels of protactinium too high and the empty ones too low, so the real gap may be much wider than r²SCAN's.", "With spin–orbit coupling a gap in r²SCAN is usually too narrow, so it needn't be nearer the real one than the gap without.", "r²SCAN can choose the wrong magnetic order, or give one to a crystal that really has none."], "caution": "Some of these results are doubtful; see the notes after them.", "structure": {"cell": {"a": 6.429, "b": 7.25, "c": 11.313, "beta": 125.27}, "sites": [["Mn", "2a", 0, 0, 0], ["Pa", "4e", 0.2008, 0.1274, 0.7533], ["Se", "4e", 0.0994, 0.1731, 0.4355], ["Se", "4e", 0.2744, 0.6744, 0.4368], ["Se", "4e", 0.4128, 0.0445, 0.2554]], "relaxed_in": "r²SCAN", "starting_structure": "a calculated one from the Alexandria database"}, "values": {"sites": {"Mn": {"Vzz_1e21_V_per_m2": 1.93, "asymmetry": 0.25, "Vzz_axis": "towards a neighbouring Se", "isotope": "55Mn", "quadrupole_coupling_size_MHz": 15.4, "highest_NQR_line_MHz": 4.55}, "Pa": {"Vzz_1e21_V_per_m2": null}, "Se1": {"Vzz_1e21_V_per_m2": -7.19, "asymmetry": 0.49}, "Se2": {"Vzz_1e21_V_per_m2": -5.49, "asymmetry": 0.8}, "Se3": {"Vzz_1e21_V_per_m2": 7.48, "asymmetry": 0.41}}}, "ground_state": {"method": "r²SCAN", "program": "dft", "energy_above_hull_meV_per_atom": 7, "magnetic_order": "ferromagnetic"}, "notes_on_the_results": {"notes": ["In 10²¹ V/m², Vzz comes out as −25.4 (asymmetry 0.12) at Pa. That isn't given as a value, since the f shell may be partly filled, and this calculation can't be relied on for which of its orbitals are filled.", "By Löwdin's projections, Mn's d orbitals hold 5.41 electrons, and dxy + dx²−y² − (dxz + dyz)/2 − dz² is +0.01, with z along the axis of Vzz. These counts move charge from anions to cations, so they compare only between sites with like neighbours, and to about 0.03 electron. A positive imbalance makes Vzz more positive, but uneven p orbitals, which aren't counted, often outweigh it.", "Where the asymmetry is near 1, Vzz's sign and axis say little.", "The remaining notes are on the crystal's structure and ground state.", "The ground state's moments on protactinium are the spins alone, without the orbital moments that spin–orbit coupling brings. The real moments on protactinium, and their order, may be quite different, or they may vanish."]}, "run_times": {"this_property": ["r²SCAN single point with electric field gradients (18 atoms, 120 k-points, spin-polarised): 2.4 min on 16 vCPUs (Intel Xeon).", "r²SCAN single point (18 atoms, 120 k-points, spin-polarised): 59 s on 16 vCPUs (AMD EPYC).", "Together these used 54 vCPU-minutes."]}}